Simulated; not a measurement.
{"formula": "Pt3Ge2", "space_group": "Cmcm", "property": "optical response and colour of a metal", "method": {"name": "r²SCAN", "program": "dft", "known_error": "In our tests on 21 metals, its reflectance near 633 nm missed the measured one by 4 percentage points in the median, but by 19 to 28 in copper, TiN and AuAl₂, and in an earlier test by 38 in VN."}, "notes": ["The spectrum is that of independent particles, without local fields or spin–orbit coupling. The free electrons' damping isn't calculated, but taken as 0.1 eV. The transitions between bands are smeared by 0.1 eV, and their lifetimes, which would smooth peaks and dips, are left out.", "A reflectance is a flat surface's at normal incidence, and the colour is that of its mirror reflection in daylight. They and ε are means over polarisations. The film is free-standing and has that mean ε, and the sunlight is AM1.5G. The sphere is far smaller than the wavelength, and a value for a range is a mean over photon energy.", "The lowest plasmon is taken as the first energy at which ε₁ rises through zero with an ε₂ under 2, or under 5 if that zero is sharp. The strongest peak of energy loss can lie far higher. Over 8 eV ε₁ often grazes zero, so the plasmon can be many eV wide, and another zero could have counted. Its energy hasn't been tested against measurement.", "The remaining notes are on the crystal's structure and ground state.", "A measured crystal that otherwise matches it is reported with a distortion to a lower symmetry, which the calculated one lacks."], "structure": {"cell": {"a": 3.478, "b": 12.238, "c": 7.605}, "sites": [["Pt", "4c", 0, 0.4653, 0.25], ["Pt", "8f", 0, 0.34, 0.5585], ["Ge", "4a", 0, 0, 0], ["Ge", "4c", 0, 0.2567, 0.25]], "relaxed_in": "r²SCAN", "starting_structure": "a calculated one from the Materials Project"}, "values": {"unscreened_plasma_energy_of_free_electrons_eV": 5.3, "least_unscreened_plasma_energy_over_polarisations_eV": 4.48, "polarisation_of_plasmon_and_onset": "along a", "lowest_plasmon_eV": 18.88, "interband_onset_eV": null, "reflectance_percent": {"450 nm": 49, "550 nm": 52, "633 nm": 57, "650 nm": 57}, "permittivity_at_633_nm": {"ε1": -3.0, "ε2": 20}, "interband_ε2": {"0.5 eV": 46, "0.75 eV": 25, "1 eV": 24, "1.25 eV": 25, "1.5 eV": 21, "2 eV": 18, "3 eV": 14, "5 eV": 9.3}, "plasmonic_quality_−ε1/ε2_at_633_nm": 0.15, "colour_CIELAB": {"L*": 78, "a*": 2, "b*": 4, "C*": 4}, "sunlight_absorbed_by_an_opaque_piece_percent": 41, "daylight_through_a_10_nm_film_percent": 27, "width_of_hyperbolic_range_eV": 0.0, "absorption_of_a_small_sphere_in_water_um2_per_um3": {"400 to 700 nm": 15, "700 to 1350 nm": 5.3}, "mean_interband_ε2_from_800_to_2500_nm": 26}, "ground_state": {"method": "r²SCAN", "program": "dft", "energy_above_hull_meV_per_atom": 10, "magnetic_order": "none"}, "notes_on_the_results": {"notes": ["The free electrons' plasma energy is 5.30 eV (6.6 along a, 4.5 along b and 4.5 along c). The plasmon is given for light polarised along a, where the crystal conducts best. That polarisation's ε₁ first rises through zero at 3.98 eV, but with an ε₂ of 7.4 that is too damped to count as a plasmon. The lowest zero that is sharp, or has little loss, is the plasmon at 18.88 eV.", "For light polarised along a, the ε₂ of the transitions between bands is already over 1 at 0.3 eV, the lowest energy that is looked at, so no onset is given. A clear window, in which it stays under 1 just above the plasmon, is looked for only where the plasmon lies under 5 eV.", "At 633 nm, by axis, ε is −12 + 18i along a, 4.5 + 15i along b and −1.6 + 26i along c. Depending on the polarisation, it reflects 67% along a, 44% along b and 59% along c, a contrast of 23 points.", "The absorption of a small sphere of it in water has no strong, clear peak between 0.5 and 5 eV, but rises to 48 μm² per μm³ by 5 eV. The sphere's plasmon needs ε₁ near −3.5 and a small ε₂.", "From 0.87 eV to 4.09 eV, ε₁ is negative for one polarisation and positive for another, and that is the widest of several such stretches. But to count as hyperbolic it has to be larger in size than ε₂ in both, and no such range is 0.05 eV wide. Within that stretch it comes nearest at 2.16 eV, where ε is −8.8 + 14i along a, 7.8 + 16i along b and −0.56 + 18i along c."]}, "run_times": {"this_property": ["r²SCAN single point with independent-particle optics (10 atoms, 400 k-points, 79 empty bands): 78 min on 4 vCPUs (Intel Xeon)."]}}